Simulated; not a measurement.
{"formula": "Tl3La2PmS6", "space_group": "C2/m", "property": "band gap", "method": {"name": "HSE06, without phonons or spin–orbit coupling, but for the values that name the coupling", "program": "Our DFT code (and our DFT code for the ground state's spin–orbit coupling)", "known_error": "In our tests on six semiconductors with 4f electrons in the core, HSE06's gap was narrower than the measured one, mostly an edge of absorption, by 0.35 eV on average and by up to 0.6."}, "notes": ["Real 4f levels can lie within the gap, and absorb light below it.", "Coordinates of k are in the reciprocal axes of the conventional cell.", "The remaining notes are on the crystal's structure and ground state.", "Pm is calculated as trivalent, with its 4f electrons held in the core, so their moment and levels are left out. Its PAW file is pslibrary's, regenerated with an added f projector that was set by agreement with VASP."], "values": {"band_gap_eV": 2.44, "gap_type": "indirect", "valence_top_at": "zone-boundary point k = (0, 0, 0.5)", "conduction_bottom_at": "zone-boundary point k = (0.5, 0.5, −0.5)", "least_direct_gap_eV": 2.8, "least_direct_gap_at": "zone-boundary point k = (0, 0, 0.5)", "band_gap_with_spin_orbit_eV": 2.42, "least_direct_gap_with_spin_orbit_eV": 2.68}, "structure": {"cell": {"a": 7.286, "b": 12.618, "c": 7.774, "beta": 108.19}, "sites": [["Tl", "2a", 0, 0, 0], ["Tl", "4g", 0, 0.3333, 0], ["La", "4h", 0, 0.1667, 0.5], ["Pm", "2d", 0, 0.5, 0.5], ["S", "4i", 0.2424, 0, 0.7087], ["S", "8j", 0.2327, 0.3365, 0.707]], "relaxed_in": "r²SCAN+rVV10", "starting_structure": "a calculated one from the Alexandria database"}, "ground_state": {"method": "r²SCAN+rVV10", "program": "Our DFT code, and our DFT code for spin–orbit coupling", "energy_above_hull_meV_per_atom": 7, "band_gap_eV": 2.08, "band_gap_with_spin_orbit_eV": 2.06, "magnetic_order_without_4f_moments": "none"}, "notes_on_the_results": {"notes": ["The gap with spin–orbit coupling is HSE06's, less the 0.02 eV that the coupling takes from the gap in r²SCAN+rVV10 on this structure. That is only an estimate. The least direct gap with it is estimated in the same way. HSE06 itself wasn't run with the coupling, which the build that ran it can't add with 4f electrons in the core.", "The remaining notes are on the crystal's structure and ground state.", "The earlier builds can't add it with PAW files that hold 4f electrons in the core. The two runs' gaps are 2.06 eV with the coupling and 2.08 eV without it, and the gap that is given adds that change to the ground state's own."]}, "run_times": {"this_property": ["Our DFT code, HSE06 single point with band energies (12 atoms, 30 k-points, bands at 7 k-points): 1.7 min on 16 vCPUs (AMD EPYC)."]}}